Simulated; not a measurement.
{"formula": "YPt4ZnAl2", "space_group": "R-3m", "property": "optical response and colour of a metal", "method": {"name": "r²SCAN", "program": "dft", "known_error": "In our tests on 21 metals, its reflectance near 633 nm missed the measured one by 4 percentage points in the median, but by 19 to 28 in copper, TiN and AuAl₂, and in an earlier test by 38 in VN."}, "notes": ["The spectrum is that of independent particles, without local fields or spin–orbit coupling. The free electrons' damping isn't calculated, but taken as 0.1 eV. The transitions between bands are smeared by 0.1 eV, and their lifetimes, which would smooth peaks and dips, are left out.", "A reflectance is a flat surface's at normal incidence, and the colour is that of its mirror reflection in daylight. They and ε are means over polarisations. The film is free-standing and has that mean ε, and the sunlight is AM1.5G. The sphere is far smaller than the wavelength, and a value for a range is a mean over photon energy.", "The lowest plasmon is taken as the first energy at which ε₁ rises through zero with an ε₂ under 2, or under 5 if that zero is sharp. The strongest peak of energy loss can lie far higher. Over 8 eV ε₁ often grazes zero, so the plasmon can be many eV wide, and another zero could have counted. Its energy hasn't been tested against measurement."], "structure": {"cell": {"a": 4.243, "c": 25.79}, "sites": [["Y", "3a", 0, 0, 0], ["Pt", "6c", 0, 0, 0.1333], ["Pt", "6c", 0, 0, 0.4022], ["Zn", "3b", 0, 0, 0.5], ["Al", "6c", 0, 0, 0.2404]], "relaxed_in": "r²SCAN", "starting_structure": "a calculated one from the Alexandria database"}, "values": {"unscreened_plasma_energy_of_free_electrons_eV": 5.3, "least_unscreened_plasma_energy_over_polarisations_eV": 3.56, "polarisation_of_plasmon_and_onset": "across c", "lowest_plasmon_eV": 17.06, "interband_onset_eV": null, "reflectance_percent": {"450 nm": 57, "550 nm": 67, "633 nm": 69, "650 nm": 69}, "permittivity_at_633_nm": {"ε1": -12, "ε2": 22}, "interband_ε2": {"0.5 eV": 31, "0.75 eV": 48, "1 eV": 38, "1.25 eV": 38, "1.5 eV": 29, "2 eV": 21, "3 eV": 8.7, "5 eV": 6.6}, "plasmonic_quality_−ε1/ε2_at_633_nm": 0.54, "colour_CIELAB": {"L*": 85, "a*": -3, "b*": 8, "C*": 9}, "sunlight_absorbed_by_an_opaque_piece_percent": 34, "daylight_through_a_10_nm_film_percent": 23, "width_of_hyperbolic_range_eV": 0.0, "absorption_of_a_small_sphere_in_water_um2_per_um3": {"400 to 700 nm": 21, "700 to 1350 nm": 3.8}, "mean_interband_ε2_from_800_to_2500_nm": 39}, "ground_state": {"method": "r²SCAN", "program": "dft", "energy_above_hull_meV_per_atom": 67, "magnetic_order": "none"}, "notes_on_the_results": {"notes": ["The free electrons' plasma energy is 5.30 eV (6.0 across c and 3.6 along c). The plasmon is given for light polarised across c, where the crystal conducts best. That polarisation's ε₁ first rises through zero at 3.45 eV, but with an ε₂ of 6.4 that is too damped to count as a plasmon. The lowest zero that is sharp, or has little loss, is the plasmon at 17.06 eV.", "Up to 8 eV, the mean ε₂ of the transitions between bands has local peaks of 49 at 0.7 eV and 9.2 at 4.6 eV. For light polarised across c, the ε₂ of the transitions between bands is already over 1 at 0.3 eV, the lowest energy that is looked at, so no onset is given. A clear window, in which it stays under 1 just above the plasmon, is looked for only where the plasmon lies under 5 eV.", "At 633 nm, depending on the polarisation, it reflects 71% across c and 65% along c, a contrast of 5 points by the unrounded values.", "Between 0.5 and 5 eV, a small sphere of it in water absorbs with its most prominent peak at 3.80 eV, where its cross-section for each volume is 55 μm² per μm³ and ε is −2.8 + 5.4i for the polarisation that absorbs most. By 5 eV that cross-section has risen further, to 70. The sphere's plasmon needs ε₁ near −3.5 and a small ε₂.", "From 0.44 eV to 1.81 eV, ε₁ is negative for one polarisation and positive for another, and that is the widest of several such stretches. But to count as hyperbolic it has to be larger in size than ε₂ in both, and no such range is 0.05 eV wide. Within that stretch it comes nearest at 0.58 eV, where ε is −53 + 57i across c and 23 + 48i along c."]}, "run_times": {"this_property": ["r²SCAN single point with independent-particle optics (8 atoms, 400 k-points, 118 bands, k·p interpolation between the k-points): 72 s on 4 vCPUs (AMD EPYC)."]}}